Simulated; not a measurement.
{"formula": "MoO2", "space_group": "Fm-3m", "property": "relaxed structure and formation energy", "method": {"name": "r²SCAN+U (U = 2.7 eV on Mo)", "program": "our DFT code", "known_error": "On oxides and halides with a U in our tests, it missed measured formation enthalpies by 0.03 eV per atom and volumes by 1% on average. Its competing phases and elements may have used any of our builds. Put on one zero, their energies agreed within 0.13 meV per atom in nine of ten, but about one magnetic run in fifty ended in another state."}, "notes": ["A learned potential took the relaxation's first steps, and DFT finished it. No distortion of lower symmetry was looked for, except any that an order of spins or orbitals brings, so the crystal may be unstable against one.", "The hull is built from a list of measured and predicted phases of these elements, in the same method. Most of those were relaxed by a learned potential and then loosely by DFT, which in a few left the potential's cell as it was.", "The energies of the metals with a U, and of O₂, F₂ and Cl₂, each have a shift that is fitted to measured formation enthalpies.", "The formation energy is relative to Mo's fitted energy and O₂'s fitted energy.", "In r²SCAN+U, our DFT code puts Mo₂O₃, of which our lists have no measured sample, 0.2 eV per Mo below a mixture of Mo and MoO₂, with the metal at its fitted energy. VASP, whose U acts on other orbitals, puts it 0.1 eV above. So the energy of a reaction in which trivalent Mo changes its valence is unsure by a few tenths of an eV per Mo, which can bear on the energy above the hull.", "The gap in r²SCAN+U may be too narrow, but a U on Mo or W can also open a gap in a crystal that is really a metal.", "r²SCAN+U can choose the wrong magnetic order, or give one to a crystal that really has none."], "caution": "Some of these results are doubtful; see the notes after them.", "structure": {"cell": {"a": 4.938}, "sites": [["Mo", "4a", 0, 0, 0], ["O", "8c", 0.25, 0.25, 0.25]], "relaxed_in": "r²SCAN+U (U = 2.7 eV on Mo)", "before_relaxation": {"source": "a calculated one from the Alexandria database", "space_group": "Fm-3m", "cell": {"a": 5.024}, "sites": [["Mo", "4a", 0, 0, 0], ["O", "8c", 0.25, 0.25, 0.25]]}}, "values": {"formation_energy_eV_per_atom": -2.079, "energy_above_hull_meV_per_atom": 0, "band_gap_eV": 2.91, "gap_is_direct": false, "least_direct_gap_eV": 3.31, "density_g_per_cm3": 7.06, "volume_Å3_per_atom": 10.03, "magnetic_order": "ferromagnetic", "kind_of_order_is_decided_in_this_method": true, "net_moment_μB_per_formula_unit": 2.0, "dimensions_of_bonding": 3, "is_polar": false, "nearest_neighbours_Å": {"Mo–O": 2.14}, "neighbours": {"Mo": "8 O at 2.14 Å [MoO₈ cube]", "O": "4 Mo at 2.14 Å"}, "shortest_distances_of_other_pairs_Å": {"Mo–Mo": 3.49}, "lowest_mixture_of_other_formulas": [{"formula": "Mo6O11", "space_group": "P-1", "share_of_atoms": 0.773, "formation_energy_eV_per_atom": -1.967, "structure_is_by_analogy": true}, {"formula": "Mo4O11", "space_group": "Pc", "share_of_atoms": 0.227, "formation_energy_eV_per_atom": -1.93, "structure_is_from": "the Materials Project"}], "energy_above_that_mixture_meV_per_atom": -121}, "measured": ["Measured on MoO2 (monoclinic, P21/c): density 6.34 g/cm³.", "Measured on MoO2 (distorted rutile, P21/c): density 6.47 g/cm³.", "Measured on MoO2 (P21/c): formation enthalpy -140 kcal/mol.", "Measured on MoO2 (monoclinic, P21/c): formation enthalpy -586 kJ/mol, or -2.02 eV/atom (298 K).", "Measured on MoO2 (P21/c): formation enthalpy -588.9 kJ/mol (298 K).", "Measured on MoO2 (P21/c): volume 10.83 Å³/atom (diffraction).", "Measured on MoO2 (P21/c): volume 10.96 Å³/atom (diffraction)."], "notes_on_the_results": {"notes": ["Through its 8 O, Mo shares edges with 12 Mo.", "Another structure of this formula, one from the Materials Project in space group P4_2/mnm, lies 27 meV per atom above the crystal.", "Occupations of the d shells' natural orbitals, out of 1 for each spin, with U = 2.7 eV on Mo: Mo, majority 0.98 × 2, 0.35 × 3 and minority 0.28 × 3, 0.10 × 2.", "The electrons with a U may settle in several states, and this is the lowest that a search found in this cell.", "The band gap is indirect, from a point near k = (0.4, 0.39, 0) to X. Both edges of the gap belong to the majority spin. The least direct gap within one spin lies at a point near k = (1, 0.33, 0). Here k is in the reciprocal axes of the conventional cell.", "A U works against bonds between atoms of Mo or W, and favours moments in their place. In our tests the U stretched the Mo–Mo pairs of four halides 0.6 to 0.7 Å beyond their measured lengths, which r²SCAN alone missed by 0.2 to 0.3. It stretched two other crystals' by 0.2, and left several as they were. In this crystal, atoms of Mo or W have moments, and their polyhedra share edges or faces. Not all such neighbours really bond. But if these do, their moments, their couplings and the gap may be false, and a form with shorter bonds may be more stable. An oxide may also seem much more stable than it is: of 36 with such moments, the U lowered the energy above the hull in 28, and by over 100 meV per atom in 11."]}, "run_times": {"relaxation_and_ground_state": ["The learned potential PET-MAD, first guess at the structure, which DFT may not use (3 atoms): 11 s on 4 vCPUs (Intel Xeon).", "Our DFT code, r²SCAN+U single point, 16 runs (spin-polarised): from 4 s (3 atoms, 7×7×7 k-mesh) to 13 s (12 atoms, 432 k-points) on 4 vCPUs (AMD EPYC), summing to 97 s.", "Our DFT code, r²SCAN+U search for the lowest filling of the orbitals, 2 runs (3 atoms, 5×5×5 k-mesh, spin-polarised, light settings): 2 s each on 4 vCPUs (AMD EPYC).", "Our DFT code, r²SCAN+U relaxation (3 atoms, 7×7×7 k-mesh, spin-polarised, 5 steps): 5 s on 4 vCPUs (AMD EPYC).", "Our DFT code, r²SCAN+U relaxation, 2 runs (spin-polarised, 4 steps): 5 s (6 atoms, 864 k-points) and 9 s (12 atoms, 432 k-points) on 16 vCPUs (AMD EPYC).", "Our DFT code, r²SCAN+U single point (3 atoms, 7×7×7 k-mesh, light settings): 1 s on 4 vCPUs (AMD EPYC).", "Our DFT code, r²SCAN+U single point with band energies, 3 runs (3 atoms, 12×12×12 k-mesh, spin-polarised): from 5 s (bands at 15 k-points) to 6 s (bands at 23 k-points) on 4 vCPUs (AMD EPYC), summing to 17 s.", "Together these used 13 vCPU-minutes."]}}